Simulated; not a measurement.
{"film": "amorphous In–Ga–Zn oxide (In:Ga:Zn = 1:3:6)", "defect": "a proton", "series": "Protons in whole cells of amorphous In–Ga–Zn oxides, from film to film", "method": "Plane-wave PAW DFT in our DFT code, at the one k-point (¼, ¼, ¼) and at the film's own fixed lattice. r²SCAN found the structures, with the middle of a smooth cutoff at 330 eV in the searches and then at 540 eV. HSE06, DD-PBE0 and HISS are single points at those structures, at 510 eV. DD-PBE0 has 1/ε∞ = 0.288 of exact exchange, by the film's calculated ε∞, and HISS is a double range-separated hybrid. An even number of electrons was relaxed without spin, and then tested for a lower magnetic state in r²SCAN, but not in the hybrids. \"HSE06, relaxed\" has each structure converged again in HSE06. The search alone was at the k-point (½, ½, ½). A site is named by the metals about its O in the perfect film. The proton was relaxed from three starts on every O, and from more on the lower ones, with no anneal of the film. The hydride was relaxed in holes throughout the cell, and again about the lowest. A minimum or a hop wasn't kept if its atoms that move over 0.5 Å are 20 or more, and form a chain across the cell, and so join their own images. A glass can relax for good when it's disturbed. So at low or limiting minima the defect was undone and the film relaxed, and any gain of over 0.05 eV was added back there, and at each minimum that is nearer to that film than to the first. That test can miss a gain, so a low site may still owe some of its depth to one. It can also find a gain that a form hadn't taken, which puts that form too high. At −1, H was also searched throughout the cell as a hydroxyl beside two electrons that metals trap, mostly by drawing two metals together as the O between them made way. That search was at (¼, ¼, ¼), and passed over any form whose undoing left the glass itself lower. Each such form has its own correction for images. It had no hops, so how fast it arises is unknown. Hops between those minima were then tried in rounds, the likeliest to carry the flow first, by nudged elastic bands or from guessed saddles, and each saddle was converged and relaxed down both sides. It gets the lesser of their gains, and lies no lower than either. A converged elastic band also joins its own ends, at its top, and a low one that failed to was run longer, with twice the images. A band can step over a narrow saddle or a gain, or pass through a minimum or a hop that spans the cell, and so may join its ends too low. The search paired only minima whose O lie within 3.5 Å in the perfect film, and tried at most two hops between two O. But the film can shift two O together, so a last stage also allowed pairs whose O lie further apart, and any hop that was guessed to be low. It tried those that were likely to lower the way across, in up to six rounds. The long-range barrier is the top of the lowest way that was found from a site to its own periodic image, over the cell's lowest site, without the zero-point energy. The diffusivity D is that of one defect in equilibrium on the whole periodic network, as the mean of three axes. The search aims at the lowest way in any direction, so D is often that of one channel, which repeats from cell to cell. Rates are from harmonic transition-state theory with quantum modes and no thermal expansion, times Skodje and Truhlar's tunnelling factor for a parabolic barrier. A prefactor is one saddle's rate divided by exp(−barrier/kT), so it includes the zero-point energy, which the barrier leaves out. Every method's rate has r²SCAN's prefactor, in which any other mode within 15 cm⁻¹ of zero counts as 15. The modes are the whole cell's, at the search's settings. A site's share of the time includes its vibrations' free energy, and a rate from the lowest site counts only for that site's share. Only the sites and saddles that matter most were converged at 540 eV, and have their own hybrids and modes. The rest keep the search's energies, moved as those moved on average, though a hybrid can reorder them by a few tenths of an eV. A linear fit of ours, of the hybrids' energies to interatomic distances, then picked any further minima of charge +1 that a hybrid might put under the lowest, and up to three of those were converged too. One was passed over if it lay in another relaxed film, or if its own or a neighbour's undoing showed a gain in r²SCAN, or by that fit one of over half its depth in a hybrid. No value is the fit's. It also picked saddles to converge, where their assumed heights made a hybrid's way across seem too low or too high. A step's free energy is never taken as lower than that of either end. Where unconverged minima more than halved D in that way, the weightiest were converged too. A missed hop would make D too low, and a missed deeper site too high. A real film also has rarer and deeper sites than one cell, and other defects that trap, so fewer defects should move more slowly there. A formation energy has the Fermi level at the same method's conduction edge, with the atoms at rest, counts O from ½O₂ and H from ½H₂, and has Kumagai and Oba's correction for a charge's images, as the mean over the cell's converged structures at that charge. The level is the Fermi level at which the lowest forms that were found at the two charges tie, wherever they lie in the cell. It's counted from that edge, so one in the gap is negative. D at the edge is for the Fermi level at the conduction edge, if the proton freely becomes the cell's lowest hydride or, where that was searched, its lowest hydroxyl beside two trapped electrons, which are assumed not to move. It counts H's own three modes in each. A hydride can in fact hop, which may raise it by several decades where the (+1/−1) level is in the gap, while a lower form at −1 would lower it. In, Ga and Zn count as bonded to O within 2.65, 2.35 and 2.5 Å, and to H within 2.45, 2.2 and 2.25. A bond to O is broken or made if it passes that by 0.15 Å on both sides. Each quantity is over those cells that have it.", "film's_making": "The film is modelled by 8 cubic, periodic and stoichiometric cells of 154 atoms, with no surface and no hydrogen of their own. A learned potential cooled each from a melt, at 10 K/ps from 1,900 to 700 K, at no pressure. r²SCAN relaxed the cells to zero pressure, though a cube keeps a shear stress of about 1 GPa, and aged them: it put a vacancy (neutral, and +2) or a proton at each O, or a hydride beside each metal atom, relaxed, undid that and relaxed again, and kept any form that was over 0.04 eV lower with no O–O or metal–metal bond. A wider search can still find lower ones. A sputtered or ALD film isn't made so, and its structure may differ.", "known_errors": {"sites": "In six cells of different compositions, r²SCAN's search for the proton went on with more starts at every O and about 70% more hops, which lowered the lowest site in one, by 0.06 eV. An anneal by a learned potential, of 32 ps at up to 900 K, then led to a deeper site in two, by 0.12 and 0.18 eV (9 and 15% of the long-range barrier), or in all six, by up to 0.5, if changes that span the cell count. None of those cells was of lowered density. Some of a site's depth in a hybrid may be a gain of the film's that r²SCAN lacks. The remaining tests were of defects at single sites in such films. Forms in five compositions were relaxed again in cells eight times as large, in r²SCAN at the lower cutoff and with no new search. Some bare vacancies then gave their electrons to the band, and fell by 0.4 to 1.5 eV (30% of r²SCAN's gap or more), so the small cell can hold forms that a film wouldn't. They were all three neutral ones whose filled level lay within 0.3 eV of the conduction edge, three of 13 from there to 0.7, and seven of nine at +1 within 0.6, but none of 13 deeper forms. With electrons kept at the defect, 39 levels moved by 0.05 eV (root mean square; 4% of that gap), and 81 formation energies by 0.06, but 20 others, in which more than five atoms move over 0.5 Å, by 0.18 (15%). At the same structures, 16 r²SCAN levels differed in VASP by 0.04 eV, and 40 formation energies by 0.07 (root mean squares; 3 and 5% of the gap). From each method's conduction edge, 29 levels lay on average 0.57 eV higher in r²SCAN than in the RPA with G₀W₀'s edge, and 0.40 higher in HSE06 (19 and 14% of G₀W₀'s gap). DD-PBE0's and HISS's differed from the RPA's by 2 and 5% of it (root mean squares), though their gaps are 17% wider. Those tests were made before the hydroxyl was searched at −1. With about twice the starts its energy stayed within 0.05 eV at 17 of 24 sites, fell at six, by up to 0.3 eV (about 25% of r²SCAN's gap), and rose at one, by 0.4. A site then also starts from the whole cell's other minima, which lowered about one in eight, by a median of 0.3 eV and up to 1.2. Others may be missed by as much. In cells eight times as large, 20 forms with two electrons trapped beside one H were relaxed again too. Five of the nine whose filled level lay over r²SCAN's conduction edge or within 0.3 eV of it gave them to the band, but none of 11 deeper ones. With their electrons kept, their levels moved by 0.05 eV (root mean square; 3% of r²SCAN's gap). With the hydroxyl, 13 r²SCAN levels differed in VASP by 0.02 eV (2% of the gap), and 11 lay on average 0.57 eV over the RPA's, HSE06's 0.36 over, DD-PBE0's 0.04 under and HISS's 0.06 over (19, 12, 1 and 2% of G₀W₀'s gap). The correction for images puts its whole charge at the H, which by a model of two point charges lowers its level by about 0.02 eV.", "diffusion": "In six cells of different compositions, r²SCAN's search went on with more starts at every O and about 70% more hops, but within its limits on which minima it pairs. That moved the barrier by at most 0.04 eV (3%), and D at 300 °C by at most 0.4 of a decade. An anneal by a learned potential, of 32 ps at up to 900 K, then led to a deeper site in two, by 0.12 and 0.18 eV (9 and 15% of the barrier, and about a decade in D), or in all six, by up to 0.5, if changes that span the cell count. In 14 cells the lowest site and the two weightiest saddles were converged again in a cell eight times as large, in r²SCAN at the lower cutoff and with no new search. The heights of 27 saddles moved by 0.12 eV (root mean square; 9% of the mean barrier), and by up to 0.3, while 1 didn't converge. None of those cells was of lowered density. Some of a site's depth in a hybrid may be a gain of the film's that r²SCAN lacks. The remaining tests were of single hops in such films. At the full cutoff and with opposite finite differences, 12 hops' r²SCAN prefactors moved by 0.08 of a decade (root mean square; 20%), but the harmonic approximation itself wasn't tested. At the same structures, 31 r²SCAN barriers differed in VASP by 0.05 eV (root mean square; 6%). Against the RPA at the same structures, 36 barriers of defects with H were on average 12% lower in r²SCAN, and 7 to 8% in HSE06 and DD-PBE0, while HISS's scattered by 12%. For 24 of bare vacancies, the root mean square difference was 5% in HSE06 and DD-PBE0, 10% in r²SCAN and 14% in HISS."}, "lab_check": {"sites": "We found no measured thermodynamic level or formation energy of this defect in an amorphous film, so those and their trends with composition are unchecked. r²SCAN and HSE06 make H a shallow donor in crystalline ZnO, In₂O₃ and β-Ga₂O₃, as H or muonium is observed to be, while DD-PBE0 and HISS put its (+1/−1) level 0.3 eV under β-Ga₂O₃'s conduction edge. In dense amorphous InGaZnO₄ each method makes the lowest H⁺ stabler than the lowest H⁻ up to the conduction edge, in all eight cells, and in HSE06 no neutral atom was stable at any of 58 sites, as measured carriers and muons imply. A hydroxyl beside two trapped electrons, which was searched after that check, is stabler than the cell's lowest H⁺ at the edge in one of them in DD-PBE0 and HISS, and in none in r²SCAN or HSE06. With no bar set, H⁻'s filled level there (at the 50 or so sites where it stood out from the valence band) was on average 27% shallower in HSE06 than a measured state that grows with H but may be OH's, and 3 to 6% deeper in HISS and DD-PBE0. Five of hydrogen's harmonic wavenumbers in crystalline ZnO and In₂O₃ were 5.3% from measured ones in r²SCAN (root mean square, with the stretches' anharmonicity taken out), which just misses our bar of 5%. HSE06's gap of amorphous InGaZnO₄ is 21% under measured ones, and DD-PBE0's and HISS's are 8 to 9% over.", "diffusion": "For H⁺ in crystalline In₂O₃, HSE06's diffusivity at 450 °C was 6 times the measured one, within our bar of 30 times, but its activation energy was 44% (0.21 eV) too high, which misses our bar of 25%. In amorphous InGaZnO₄, HSE06's diffusivity (a geometric mean of eight cells) was off from four measured ones by a factor of 12 (from the logarithms' root mean square), within the bar of 30, being about 12 times too low at 100 °C and 19 times too high at 400. Its activation energy was 54% (0.44 eV) over the slope through those four, which misses the bar of 25%, and the other methods' were 46 to 68% over. The search was widened after the first comparison, in which HSE06 had a factor of 14 and 61%. The four are from one study, by way of a later paper's figure, of films rich in H whose ratio we took to be 1:1:1, and don't lie on one line: deuterium's slope up to 200 °C is 0.89 eV, and H's from 300 °C is 1.29. In crystalline ZnO, where we set no bar as measured slopes disagree, HSE06's diffusivity at 300 °C was about 85 times two measured ones, which traps may lower. Models of films' anneals and transistors' drift that were built on like calculations have missed their tests against measurements."}, "density_g/cm³": 5.44, "cells": 8, "the level (+1/−1) between a cell's lowest forms, with H⁻ alone at −1, from the conduction edge, in eV": {"cells": 8, "mean": {"r²SCAN": 0.71, "HSE06": 0.51, "DD-PBE0": 0.06, "HISS": 0.14, "HSE06, relaxed": 0.48}, "standard_deviation": {"r²SCAN": 0.17, "HSE06": 0.18, "DD-PBE0": 0.19, "HISS": 0.19, "HSE06, relaxed": 0.19}, "least": {"r²SCAN": 0.41, "HSE06": 0.19, "DD-PBE0": -0.27, "HISS": -0.21, "HSE06, relaxed": 0.15}, "most": {"r²SCAN": 0.88, "HSE06": 0.69, "DD-PBE0": 0.25, "HISS": 0.36, "HSE06, relaxed": 0.67}}, "the level (+1/−1) between a cell's lowest forms, with the lower of H⁻ and a hydroxyl beside two trapped electrons, from the conduction edge, in eV": {"cells": 8, "mean": {"r²SCAN": 0.57, "HSE06": 0.33, "DD-PBE0": -0.1, "HISS": 0.04, "HSE06, relaxed": 0.31}, "standard_deviation": {"r²SCAN": 0.24, "HSE06": 0.25, "DD-PBE0": 0.25, "HISS": 0.25, "HSE06, relaxed": 0.25}, "least": {"r²SCAN": 0.13, "HSE06": -0.15, "DD-PBE0": -0.59, "HISS": -0.48, "HSE06, relaxed": -0.19}, "most": {"r²SCAN": 0.82, "HSE06": 0.6, "DD-PBE0": 0.2, "HISS": 0.35, "HSE06, relaxed": 0.58}, "note": "In 1 of those cells it rests on a trap that is shallow in r²SCAN, and half or more of such forms ionised in a larger cell."}, "a cell's lowest formation energy at charge +1, with the Fermi level at the conduction edge, in eV": {"cells": 8, "mean": {"r²SCAN": -0.95, "HSE06": -0.76, "DD-PBE0": -0.34, "HISS": -0.52, "HSE06, relaxed": -0.73}, "standard_deviation": {"r²SCAN": 0.12, "HSE06": 0.12, "DD-PBE0": 0.12, "HISS": 0.17, "HSE06, relaxed": 0.12}, "least": {"r²SCAN": -1.09, "HSE06": -0.88, "DD-PBE0": -0.48, "HISS": -0.84, "HSE06, relaxed": -0.84}, "most": {"r²SCAN": -0.8, "HSE06": -0.56, "DD-PBE0": -0.12, "HISS": -0.23, "HSE06, relaxed": -0.54}}, "a cell's lowest formation energy at charge −1 as H⁻, with the Fermi level at the conduction edge, in eV": {"cells": 8, "mean": {"r²SCAN": 0.47, "HSE06": 0.25, "DD-PBE0": -0.23, "HISS": -0.24, "HSE06, relaxed": 0.22}, "standard_deviation": {"r²SCAN": 0.33, "HSE06": 0.34, "DD-PBE0": 0.35, "HISS": 0.37, "HSE06, relaxed": 0.34}, "least": {"r²SCAN": -0.05, "HSE06": -0.35, "DD-PBE0": -0.86, "HISS": -0.99, "HSE06, relaxed": -0.38}, "most": {"r²SCAN": 0.82, "HSE06": 0.55, "DD-PBE0": 0.09, "HISS": 0.11, "HSE06, relaxed": 0.52}}, "the long-range barrier at charge +1, in eV": {"cells": 8, "mean": {"r²SCAN": 1.16, "HSE06": 1.22, "DD-PBE0": 1.25, "HISS": 1.34, "HSE06, relaxed": 1.22}, "standard_deviation": {"r²SCAN": 0.1, "HSE06": 0.08, "DD-PBE0": 0.08, "HISS": 0.11, "HSE06, relaxed": 0.08}, "least": {"r²SCAN": 0.99, "HSE06": 1.08, "DD-PBE0": 1.13, "HISS": 1.19, "HSE06, relaxed": 1.08}, "most": {"r²SCAN": 1.26, "HSE06": 1.3, "DD-PBE0": 1.37, "HISS": 1.56, "HSE06, relaxed": 1.3}}, "D's activation energy from 100 to 400 °C, in eV": {"cells": 8, "mean": {"r²SCAN": 1.05, "HSE06": 1.1, "DD-PBE0": 1.13, "HISS": 1.24, "HSE06, relaxed": 1.1}, "standard_deviation": {"r²SCAN": 0.13, "HSE06": 0.12, "DD-PBE0": 0.11, "HISS": 0.12, "HSE06, relaxed": 0.12}, "least": {"r²SCAN": 0.86, "HSE06": 0.91, "DD-PBE0": 0.94, "HISS": 1.05, "HSE06, relaxed": 0.91}, "most": {"r²SCAN": 1.24, "HSE06": 1.28, "DD-PBE0": 1.29, "HISS": 1.46, "HSE06, relaxed": 1.28}}, "the formation energy at charge +1 at the top of the lowest way of hops across a cell, with the Fermi level at the conduction edge, in eV": {"cells": 8, "mean": {"r²SCAN": 0.21, "HSE06": 0.46, "DD-PBE0": 0.9, "HISS": 0.82, "HSE06, relaxed": 0.49}, "standard_deviation": {"r²SCAN": 0.07, "HSE06": 0.08, "DD-PBE0": 0.08, "HISS": 0.08, "HSE06, relaxed": 0.08}, "least": {"r²SCAN": 0.11, "HSE06": 0.35, "DD-PBE0": 0.81, "HISS": 0.73, "HSE06, relaxed": 0.39}, "most": {"r²SCAN": 0.31, "HSE06": 0.59, "DD-PBE0": 1.03, "HISS": 0.95, "HSE06, relaxed": 0.61}}, "log10 of D, in cm²/s, at 100 °C": {"cells": 8, "mean": {"r²SCAN": -15.8, "HSE06": -16.3, "DD-PBE0": -16.7, "HISS": -17.9, "HSE06, relaxed": -16.3}, "standard_deviation": {"r²SCAN": 1.5, "HSE06": 1.4, "DD-PBE0": 1.5, "HISS": 1.8, "HSE06, relaxed": 1.4}}, "log10 of D, in cm²/s, at 200 °C": {"cells": 8, "mean": {"r²SCAN": -12.8, "HSE06": -13.2, "DD-PBE0": -13.4, "HISS": -14.4, "HSE06, relaxed": -13.1}, "standard_deviation": {"r²SCAN": 1.1, "HSE06": 1.1, "DD-PBE0": 1.2, "HISS": 1.5, "HSE06, relaxed": 1.1}}, "log10 of D, in cm²/s, at 300 °C": {"cells": 8, "mean": {"r²SCAN": -10.8, "HSE06": -11.1, "DD-PBE0": -11.3, "HISS": -12.1, "HSE06, relaxed": -11.1}, "standard_deviation": {"r²SCAN": 0.9, "HSE06": 0.9, "DD-PBE0": 1.0, "HISS": 1.3, "HSE06, relaxed": 0.9}}, "log10 of D, in cm²/s, at 400 °C": {"cells": 8, "mean": {"r²SCAN": -9.4, "HSE06": -9.7, "DD-PBE0": -9.9, "HISS": -10.5, "HSE06, relaxed": -9.7}, "standard_deviation": {"r²SCAN": 0.7, "HSE06": 0.7, "DD-PBE0": 0.8, "HISS": 1.2, "HSE06, relaxed": 0.7}}, "log10 of D at the edge, in cm²/s, at 100 °C": {"cells": 8, "mean": {"r²SCAN": -15.8, "HSE06": -16.8, "DD-PBE0": -20.6, "HISS": -20.0, "HSE06, relaxed": -16.9}, "standard_deviation": {"r²SCAN": 1.5, "HSE06": 1.4, "DD-PBE0": 4.5, "HISS": 4.2, "HSE06, relaxed": 1.6}}, "log10 of D at the edge, in cm²/s, at 200 °C": {"cells": 8, "mean": {"r²SCAN": -12.8, "HSE06": -13.5, "DD-PBE0": -16.5, "HISS": -16.0, "HSE06, relaxed": -13.6}, "standard_deviation": {"r²SCAN": 1.1, "HSE06": 1.1, "DD-PBE0": 3.5, "HISS": 3.3, "HSE06, relaxed": 1.2}}, "log10 of D at the edge, in cm²/s, at 300 °C": {"cells": 8, "mean": {"r²SCAN": -10.8, "HSE06": -11.4, "DD-PBE0": -13.8, "HISS": -13.4, "HSE06, relaxed": -11.4}, "standard_deviation": {"r²SCAN": 0.9, "HSE06": 0.8, "DD-PBE0": 2.8, "HISS": 2.7, "HSE06, relaxed": 0.9}}, "log10 of D at the edge, in cm²/s, at 400 °C": {"cells": 8, "mean": {"r²SCAN": -9.4, "HSE06": -9.9, "DD-PBE0": -11.9, "HISS": -11.6, "HSE06, relaxed": -9.9}, "standard_deviation": {"r²SCAN": 0.7, "HSE06": 0.7, "DD-PBE0": 2.4, "HISS": 2.2, "HSE06, relaxed": 0.8}}, "r²SCAN's_energy_at_charge_+1,_over_its_cell's_mean,_by_the_metals_about_the_O_eV": {"Zn3": "-0.46, with a standard deviation of 0.23 over 12 sites", "InZn2": "-0.38, with a standard deviation of 0.31 over 18 sites", "GaZn2": "-0.18, with a standard deviation of 0.26 over 96 sites", "InGaZn": "-0.13, with a standard deviation of 0.24 over 53 sites", "InZn3": "-0.11, with a standard deviation of 0.35 over 45 sites", "Zn4": "-0.09, with a standard deviation of 0.33 over 49 sites", "In2Zn2": "-0.02, with a standard deviation of 0.33 over 21 sites", "In2GaZn": "0.04, with a standard deviation of 0.37 over 9 sites", "GaZn3": "0.06, with a standard deviation of 0.33 over 117 sites", "Ga2Zn": "0.11, with a standard deviation of 0.32 over 83 sites", "InGaZn2": "0.12, with a standard deviation of 0.32 over 62 sites", "InGa2": "0.23, with a standard deviation of 0.34 over 11 sites", "InGa2Zn": "0.25, with a standard deviation of 0.41 over 12 sites", "Ga3": "0.38, with a standard deviation of 0.27 over 12 sites", "Ga2Zn2": "0.38, with a standard deviation of 0.46 over 38 sites"}}